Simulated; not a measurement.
{"formula": "LaVO3", "space_group": "Imma", "property": "electric field gradients and quadrupole couplings", "method": {"name": "r²SCAN+U (U = 1 eV on V)", "program": "dft", "known_error": "In our tests on 74 crystals, none a known magnet or with a U, 83 quadrupole couplings lay typically 10% from the measured ones, but small ones can be far off, and in four salts with nearly degenerate d orbitals Fe's Mössbauer splittings were mostly 1.6 to 3 times too large."}, "notes": ["The gradients are for atoms at rest. Vzz is the tensor's principal value of largest size. A coupling is the size of eQVzz/h, for the isotope's tabulated quadrupole moment Q (Stone, IAEA, INDC(NDS)-0833, 2021). A site's number counts its element's sites in the structure's order.", "The gradients are those of the magnetic state, whose order, uneven filling of the orbitals or slight distortion can give a site a gradient or an asymmetry that the structure's symmetry forbids. Where it makes a site's atoms differ, the largest is given. An NQR line leaves out the hyperfine field of that order, which would split it.", "The remaining notes are on the crystal's structure and ground state.", "In our tests on oxides, the gap in r²SCAN with a U missed measured ones by 0.5 eV on average, and was about as often too wide as too narrow.", "r²SCAN+U can choose the wrong magnetic order, or give one to a crystal that really has none.", "With a U, an order of the d orbitals can distort a crystal far more than it really does."], "caution": "Some of these results are doubtful; see the notes after them.", "values": {"sites": {"La": {"Vzz_1e21_V_per_m2": -11.5, "asymmetry": 0.91, "isotope": "139La", "quadrupole_coupling_size_MHz": 57.3, "highest_NQR_line_MHz": 11.2}, "V": {"Vzz_1e21_V_per_m2": -5.99, "asymmetry": 0.93, "Vzz_axis": "at 70° to its shortest bond (to O)", "isotope": "51V", "quadrupole_coupling_size_MHz": 7.53, "highest_NQR_line_MHz": 1.46}, "O1": {"Vzz_1e21_V_per_m2": 2.73, "asymmetry": 0.48, "isotope": "17O", "quadrupole_coupling_size_MHz": 1.69, "highest_NQR_line_MHz": 0.486}, "O2": {"Vzz_1e21_V_per_m2": 1.53, "asymmetry": 0.31, "isotope": "17O", "quadrupole_coupling_size_MHz": 0.948, "highest_NQR_line_MHz": 0.279}}}, "structure": {"cell": {"a": 5.458, "b": 7.947, "c": 5.582}, "sites": [["La", "4e", 0, 0.25, 0.4954], ["V", "4a", 0, 0, 0], ["O", "4e", 0, 0.25, 0.9188], ["O", "8g", 0.25, 0.0452, 0.25]], "relaxed_in": "r²SCAN+U (U = 1 eV on V)", "starting_structure": "a calculated one from the Open Quantum Materials Database"}, "ground_state": {"method": "r²SCAN+U", "program": "dft", "energy_above_hull_meV_per_atom": 0, "magnetic_order": "antiferromagnetic"}, "notes_on_the_results": {"notes": ["By Löwdin's projections, V's d orbitals hold 3.32 electrons, and dxy + dx²−y² − (dxz + dyz)/2 − dz² is −0.48, with z along the axis of Vzz. These counts move charge from anions to cations, so they compare only between sites with like neighbours, and to about 0.03 electron. A positive imbalance makes Vzz more positive, but uneven p orbitals, which aren't counted, often outweigh it.", "Where the asymmetry is near 1, Vzz's sign and axis say little.", "The remaining notes are on the crystal's structure and ground state.", "The crystal's relaxation began in space group R-3c with 10 atoms in the primitive cell, and didn't keep that symmetry.", "The lowest calculated mixture of competing phases rests on the fitted energy of V, with which that metal's compounds are usually off by 0.1 eV for each of its atoms, and seldom by over 0.3. Alloys and other metal-rich compounds of V are left out in r²SCAN+U, and one of them might lower the mixture.", "The electrons with a U may settle in several states, and this is the lowest that a search found in this cell."]}, "run_times": {"this_property": ["r²SCAN+U single point with electric field gradients (20 atoms, 150 k-points, spin-polarised): 19 s on 16 vCPUs (AMD EPYC).", "r²SCAN+U single point (20 atoms, 150 k-points, spin-polarised): 27 s on 16 vCPUs (AMD EPYC).", "Together these used 12 vCPU-minutes."]}}